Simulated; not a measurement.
{"material": "amorphous C₆₀H₂₃Si₉O₈ at 2.259 g/cm³", "nominal_atomic_percent": {"C": 60.0, "H": 23.0, "O": 8.0, "Si": 9.0}, "how_its_cells_were_made": "Learned potentials (NEPs) cooled 6 melts of about 122 atoms (starting temperature 4000 K) at 8.8 to 35 K/ps, at the stated density. Of several coolings of each, the amorphous one of lowest energy was annealed by the learned potential PET-MAD. The amorphous ones were 5 from NEP89. VASP, in r²SCAN+rVV10 without spin, then relaxed each glass's atoms at 0 K. Springs hindered gas molecules from forming while it was hot, and O from bonding to C or H. The density is an input. So fast a quench leaves far more dangling bonds than a real film has, and the composition may really crystallise or unmix.", "remarks": ["Some of these results are doubtful; see the notes after them."], "cell": "Number 4 of 5. One cell's values scatter about the glass's.", "atoms_in_the_cell": {"C": 73, "H": 28, "O": 10, "Si": 11}, "structure": {"method": "A learned potential's quench, last relaxed in r²SCAN+rVV10 by our DFT code.", "cubic_cell_side_angstrom": 10.033, "positions_angstrom": {"C": [[2.24, 6.25, 6.26], [5.23, 4.21, 5.3], [0.88, 8.55, 2.9], [5.49, 8.22, 1.72], [9.02, 8.86, 1.16], [4.36, 5.23, 9.86], [1.2, 8.24, 4.26], [7.59, 6.74, 8.23], [1.03, 9.87, 7.97], [0.01, 9.79, 8.99], [8.71, 1.79, 4.94], [8.5, 3.83, 6.31], [7.31, 8.26, 8.35], [7.87, 9.12, 4.64], [6.81, 7.01, 3.42], [8.67, 3.2, 5.05], [7.9, 7.08, 2.42], [9.32, 6.75, 4.34], [1.93, 3.11, 4.85], [2.65, 1.85, 5.23], [3.67, 2.11, 9.5], [9.36, 0.97, 3.87], [8.44, 5.27, 6.19], [5.45, 7.25, 2.91], [3.48, 8.35, 3.68], [5.9, 6.36, 5.53], [1.01, 6.83, 6.26], [4.91, 5.03, 8.56], [4.32, 5.46, 7.38], [3.21, 8.97, 7.23], [8.2, 1.1, 6.04], [9.49, 8.68, 2.65], [3.81, 8.45, 9.92], [2.15, 0.77, 5.96], [6.21, 8.32, 9.38], [4.54, 8.67, 7.57], [8.82, 9.61, 3.7], [6.14, 4.21, 8.57], [4.1, 8.24, 1.24], [4.63, 3.08, 5.75], [0.13, 9.06, 0.14], [9.05, 7.3, 3.08], [6.93, 9.22, 7.15], [5.91, 4.59, 3.99], [4.86, 8.5, 8.94], [5.6, 8.87, 6.49], [8.0, 9.64, 6.07], [0.39, 7.31, 5.01], [7.87, 7.68, 1.07], [2.3, 5.69, 8.69], [2.99, 5.53, 9.87], [7.98, 1.74, 7.25], [6.51, 8.07, 0.65], [2.95, 5.81, 7.43], [8.34, 3.05, 7.44], [2.5, 8.67, 4.65], [1.46, 8.68, 0.5], [2.47, 8.69, 9.55], [6.95, 8.13, 4.46], [8.87, 4.27, 4.03], [2.97, 9.5, 5.85], [8.41, 5.56, 4.72], [8.19, 6.36, 6.94], [5.16, 4.97, 0.97], [5.14, 5.4, 6.13], [4.16, 1.91, 4.99], [1.07, 0.76, 6.9], [1.81, 8.48, 1.87], [6.81, 5.81, 4.39], [5.75, 7.83, 5.34], [2.21, 9.08, 8.21], [4.77, 7.91, 4.06], [3.14, 8.24, 2.25]], "H": [[8.35, 3.48, 8.43], [3.06, 2.89, 9.06], [3.51, 1.19, 8.93], [4.42, 2.05, 3.94], [5.61, 0.19, 3.93], [4.24, 3.13, 6.76], [8.42, 9.77, 1.11], [0.4, 1.61, 6.93], [6.58, 6.32, 8.22], [9.92, 4.39, 3.78], [0.86, 2.96, 4.92], [6.42, 3.75, 3.53], [8.97, 9.21, 6.39], [5.87, 3.19, 8.29], [2.75, 6.13, 5.31], [8.38, 4.09, 3.07], [2.17, 3.91, 5.57], [0.5, 7.01, 7.2], [2.45, 5.51, 0.78], [4.71, 2.39, 9.43], [8.25, 7.25, 6.32], [5.36, 1.3, 7.73], [0.06, 4.7, 7.64], [6.81, 4.53, 7.79], [9.15, 0.34, 8.81], [8.21, 8.71, 8.77], [9.3, 1.47, 2.91], [0.4, 0.94, 4.11]], "O": [[4.23, 0.69, 1.82], [0.99, 3.81, 2.19], [9.07, 2.18, 1.06], [6.79, 1.32, 2.15], [9.82, 5.9, 9.93], [3.14, 5.28, 3.16], [0.76, 3.48, 9.62], [1.6, 1.5, 1.2], [3.42, 2.95, 2.3], [6.95, 1.09, 9.73]], "Si": [[7.44, 2.14, 0.86], [0.56, 2.75, 1.0], [6.71, 0.83, 8.12], [0.67, 4.97, 8.92], [5.66, 0.15, 2.36], [3.22, 1.78, 1.19], [2.35, 3.84, 3.13], [8.22, 6.17, 9.95], [6.76, 4.35, 0.33], [4.75, 5.44, 2.67], [4.68, 0.15, 5.4]]}}, "density": {"method": "It's an input.", "g_per_cm3": 2.26}, "pressure": {"method": "The static pressure at that density, in r²SCAN+rVV10 by our DFT code.", "known_error": "It was within 1.5 GPa of VASP's in 19 films. It depends on the quench, and isn't a prediction of a deposited film's stress.", "gpa": 2.4}, "thermal_conductivity": {"method": "Calculated by the harmonic theory of Allen and Feldman, in r²SCAN+rVV10 without spin, by our plane-wave PAW DFT code. That relaxed the cell's atoms again at its volume, to 0.003 eV/Å, and found its force constants by perturbation theory, at 500 eV and the k-point (¼, ¼, ¼). They were interpolated to 4×4×4 wavevectors. The long-ranged forces of the Born charges are left out in this cell, where the filled and empty levels at that k-point, which may be a defect's, lie within 0.5 eV, and the levels there are smeared by 0.05 eV. A mode's diffusivity sums its couplings to the others by the heat flux, and we gave that sum's delta function a Gaussian's standard deviation of 2.3 meV, which is four spacings of the lower half of the modes. The modes have Bose–Einstein statistics, and the structure is frozen at every temperature. Anharmonicity, the long free paths of sound waves, any electrons' heat and a film's interfaces are left out.", "known_error": "It failed its check, and can read far too low. For 17 films of silicon nitride, silicon and carbon at room temperature, it gave a median 0.7 of the measured value, and 0.4 to 1.0 for eight in ten. It told them apart no better than one constant does. Hydrogenated silicon came out at a third of the measured value, and a bulk diamond-like carbon at under a tenth. Three carbon films read 0.8 to 1.5 at room temperature, and 0.4 to 0.9 at 100 K.", "at_300_k_w_per_m_k": 1.18, "along_x_y_and_z_at_300_k_w_per_m_k": [1.2, 0.934, 1.41], "by_temperature_w_per_m_k": {"100 K": 0.393, "150 K": 0.636, "200 K": 0.851, "250 K": 1.03, "300 K": 1.18, "400 K": 1.4, "500 K": 1.54, "600 K": 1.63}}, "notes_on_the_results": {"remarks": ["1 of the 6 melts ended with crystallites or stacked layers, and is left out."]}, "run_times": ["r²SCAN+rVV10 relaxation, perturbation theory and Allen–Feldman sums in our DFT code (122 atoms): 606 s on 16 vCPUs (AMD EPYC)."]}